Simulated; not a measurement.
{"formula": "CaIr3Ge7", "space_group": "R-3c", "property": "plasma frequency and Fermi velocity", "method": {"name": "r²SCAN", "program": "The DFT code and BoltzTraP2 26.3.1", "known_error": "In our tests on 28 metals, its plasma frequencies missed the measured ones by 13% in the median and were mostly too high, most of all in the magnets Fe and FeSn, at 1.7 and 2.6 times the measured."}, "notes": ["BoltzTraP2 interpolated the bands from 489 irreducible k-points. The sums over the Fermi surface are at 300 K, without spin–orbit coupling. The plasma frequency is Drude's, unscreened. All electrons are taken to have one mean free path λ, which isn't calculated. Correlations that make electrons heavier are left out."], "values": {"plasma_frequency_eV": 2.62, "rms_fermi_velocity_1e5_m_per_s": 4.0, "resistivity_times_mean_free_path_1e-16_ohm_m2": 31.8, "lowest_plasma_frequency_eV": 1.92, "highest_plasma_frequency_eV": 2.91, "resistivity_times_mean_free_path_along_best_axis_1e-16_ohm_m2": 26.0, "resistivity_times_mean_free_path_along_worst_axis_1e-16_ohm_m2": 57.4}, "structure": {"cell": {"a": 7.88, "c": 20.738}, "sites": [["Ca", "6b", 0, 0, 0], ["Ir", "18e", 0.3188, 0, 0.25], ["Ge", "6a", 0, 0, 0.25], ["Ge", "36f", 0.0146, 0.2087, 0.1361]], "relaxed_in": "r²SCAN", "starting_structure": "a calculated one from the Alexandria database"}, "ground_state": {"method": "r²SCAN", "program": "dft", "energy_above_hull_meV_per_atom": 0, "magnetic_order": "none"}, "notes_on_the_results": {"notes": ["The plasma frequency is 2.91 eV in the ab plane and 1.92 along c, with a root mean square of 2.62. On their own k-mesh, these sums have 0.28 states per eV and atom at the Fermi level.", "The resistivity times λ is 26.0 × 10⁻¹⁶ Ω m² in the ab plane and 57.4 along c, with a harmonic mean of 31.8."]}, "run_times": {"this_property": ["r²SCAN single point with band energies, 7 runs (22 atoms, 5×5×5 k-mesh): from 9 s (bands at 32 k-points) to 2.1 min (bands at 489 k-points) on 16 vCPUs, summing to 7.4 min.", "BoltzTraP2, band interpolation and Boltzmann transport, 4 runs (22 atoms, 6 bands): from 3 s (32 irreducible k-points) to 7 s (489 irreducible k-points) on 4 vCPUs (AMD EPYC), summing to 19 s.", "Together these used 2.0 vCPU-hours."]}}